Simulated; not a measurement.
{"formula": "BaSrF2", "space_group": "R-3m", "property": "band gap", "method": {"name": "HSE06, without phonons or spin–orbit coupling", "program": "dft", "known_error": "In our tests HSE06 closed several narrow gaps, of up to 0.3 eV, and an optical one of 0.75 eV. A zero can also be false where the real crystal has a lower symmetry."}, "notes": ["The calculation keeps the crystal's symmetry, so it could miss a gap that needs orbitals or charges to order, or atoms to pair."], "structure": {"cell": {"a": 4.45, "c": 19.871}, "sites": [["Ba", "3a", 0, 0, 0], ["Sr", "3b", 0, 0, 0.5], ["F", "6c", 0, 0, 0.3776]], "relaxed_in": "r²SCAN", "starting_structure": "a calculated one from the Alexandria database"}, "values": {"band_gap_eV": 0.0}, "ground_state": {"method": "r²SCAN", "program": "dft", "energy_above_hull_meV_per_atom": 79, "band_gap_eV": 0.0, "magnetic_order": "none"}, "notes_on_the_results": {"notes": ["The valence and conduction bands overlap, by at least 0.22 eV."]}, "run_times": {"this_property": ["HSE06 single point with band energies (4 atoms, 196 k-points, bands at 5 k-points): 15 s on 16 vCPUs (AMD EPYC)."]}}